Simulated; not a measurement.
{"formula": "CuFe3(PO4)4", "space_group": "Pm", "property": "Bader charges", "method": {"name": "r²SCAN+U (U = 3 eV on Cu and 2.5 eV on Fe), with Bader's analysis of the density", "program": "our DFT code", "known_error": "In our tests on over 100 crystals, our DFT code's and VASP's mean charges of an element differed by 0.01 e in the median, and by about 0.3 e at most, in perchlorates, where our DFT code's match a calculation with all the electrons."}, "notes": ["Sites are numbered by element in the order of the structure's list, and are given only where an element's atoms differ by 0.05 e or more.", "A Bader charge is not an oxidation state: in a salt it's usually smaller, and in an alloy it also counts how the atoms share the space.", "Our own script averages the atoms' charges, and gives any maximum of the density on a bond between two like atoms of a non-metal or metalloid to those atoms.", "The remaining notes are on the crystal's structure and ground state.", "In our tests on ten oxides and oxychlorides of divalent Cu, the gap in r²SCAN with a U missed measured ones by 0.4 eV on average, and was from 1.0 too narrow to 0.4 too wide.", "r²SCAN+U can choose the wrong magnetic order, or give one to a crystal that really has none.", "Where Cu is beyond divalent, the gap and the moments can be false: r²SCAN with a U gave both to LaCuO₃, whose films are paramagnetic metals (Wang et al., arXiv:2504.07369, 2025)."], "structure": {"cell": {"a": 4.774, "b": 5.787, "c": 9.791, "beta": 90.43}, "sites": [["Cu", "1a", 0.0103, 0, 0.0004], ["Fe", "1a", 0.4129, 0, 0.4967], ["Fe", "1b", 0.506, 0.5, 0.953], ["Fe", "1b", 0.9097, 0.5, 0.4491], ["P", "1a", 0.551, 0, 0.8204], ["P", "1a", 0.8571, 0, 0.3131], ["P", "1b", 0.0646, 0.5, 0.1316], ["P", "1b", 0.3607, 0.5, 0.6307], ["O", "1a", 0.1696, 0, 0.3397], ["O", "1a", 0.237, 0, 0.8404], ["O", "1a", 0.6164, 0, 0.6691], ["O", "1a", 0.7878, 0, 0.1624], ["O", "1b", 0.1265, 0.5, 0.2835], ["O", "1b", 0.3007, 0.5, 0.7828], ["O", "1b", 0.6729, 0.5, 0.6066], ["O", "1b", 0.7514, 0.5, 0.1077], ["O", "2c", 0.2151, 0.2951, 0.0576], ["O", "2c", 0.2115, 0.2943, 0.5561], ["O", "2c", 0.7021, 0.2055, 0.8954], ["O", "2c", 0.7106, 0.2055, 0.3902]], "relaxed_in": "r²SCAN+U (U = 3 eV on Cu and 2.5 eV on Fe)", "starting_structure": "a calculated one from the Materials Project"}, "values": {"mean_charges_e": {"Cu": 1.5, "Fe": 2.03, "P": 3.87, "O": -1.44}, "charges_of_unlike_sites_e": {"O1": -1.48, "O2": -1.42, "O3": -1.47, "O4": -1.44, "O5": -1.47, "O6": -1.46, "O7": -1.48, "O8": -1.46, "O9": -1.4, "O10": -1.47, "O11": -1.37, "O12": -1.46}, "mean_basin_volumes_Å3": {"Cu": 8.4, "Fe": 7.8, "P": 2.8, "O": 14.2}}, "ground_state": {"method": "r²SCAN+U", "program": "our DFT code", "energy_above_hull_meV_per_atom": 47, "magnetic_order": "ferrimagnetic"}, "run_times": {"this_property": ["Our DFT code, r²SCAN+U single point with Bader charges (24 atoms, 168 k-points, spin-polarised): 77 s on 16 vCPUs (AMD EPYC)."]}}